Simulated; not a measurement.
{"material": "amorphous Sn₀.₆Ta₀.₄O₂.₂ on GaN", "family": "amorphous insulators on GaN and silicon carbide", "design": {"channel": "GaN", "host": "Sn", "guest": "Ta", "share": 0.4, "nitrogen": 0}, "what": "one cell of amorphous Sn₀.₆Ta₀.₄O₂.₂", "formula": "Sn21Ta14O77", "method": "Quenched from the melt with the learned potential PET-MAD, which also gave the vibrations, and relaxed with its cell in r²SCAN (our DFT code). The gap with vibrations is from one snapshot, so its difference from the gap at rest is noisy. A gap is at Γ. It passes over one filled level for every 20 anions, and up to as many empty ones that are spread over fewer than ten atoms. The optical permittivity is from r²SCAN in VASP.", "check_against_measurements": {"summary": "Barriers for holes were compared with 18 photoemission values from three groups, mostly of simple oxides on GaN. A change of insulator within one group's values was 0.63 eV off, against 1.03 eV for predicting no change, but among the metal oxides alone it was hardly better than predicting no change. Barriers for electrons failed the same check (1.6 eV off, no better than no change), and oxynitrides, the interface's own dipole and the other properties are unchecked.", "properties": {"barrier for holes": {"bar": "missed, with an error in a change of 0.63 eV, where 0.5 was allowed and predicting no change gives 1.03", "least_change_taken_as_resolved": "0.65 eV"}}, "failed": {"barrier for electrons": "an error in a change of 1.63 eV, against a bar of 0.50 and 1.60 for predicting no change"}}, "known_limit": "Against 12 measured cases on GaN and SiC, ten of this method's conduction edges were within about 0.8 eV, as often high as low. MgO's was about 3 eV too low, and that of an oxide of Al and Ti 1.5 eV too high. So a change in the barrier for electrons between insulators was no better than predicting none.", "caveats": ["By our own rule, a cell is partly crystallised if its cations' strongest Bragg peak is over half a perfect crystal's. Glassy ones have 0.15 to 0.4 of it, and some lie between.", "The hybrid's gaps of these glasses can miss those of real films by about 2 eV either way. Silica's is 9.9 eV against a measured 8.9 (Afanas'ev and Stesmans, 2000), and MgO's barriers on GaN are 2.3 eV for holes and 0.1 for electrons, against a measured 1.2 and 2.8 (Supardan and colleagues, 2019)."], "quench_ps": 14.4, "partly_crystallised": false, "density_g_cm3": 6.497, "optical_permittivity_zz": 3.695, "gap_ev": {"r2scan": 2.667, "hse06": 3.769, "dielectric_dependent_pbe0": 4.721, "dielectric_dependent_pbe0_with_vibrations": 4.498}, "cations": {"Sn": {"anions_around": 5.429, "median_bond_angstrom": 2.045}, "Ta": {"anions_around": 5.643, "median_bond_angstrom": 1.933}}, "largest_force_left_ev_angstrom": 0.057, "structure_from_learned_potential": {"lattice_angstrom": [[11.709, 0.0, 0.0], [0.0, 11.709, 0.0], [0.0, 0.0, 11.709]], "sites_fractional": [["O", 0.2858, 0.6558, 0.3225], ["Sn", 0.657, 0.8564, 0.8056], ["O", 0.9396, 0.9827, 0.6424], ["Ta", 0.886, 0.7114, 0.7394], ["O", 0.1377, 0.4747, 0.2862], ["O", 0.5798, 0.2067, 0.4986], ["O", 0.854, 0.4085, 0.4205], ["Ta", 0.6402, 0.5519, 0.8093], ["O", 0.3803, 0.6719, 0.0112], ["O", 0.0752, 0.8727, 0.0442], ["Sn", 0.9073, 0.4485, 0.9035], ["O", 0.706, 0.6149, 0.4799], ["O", 0.7201, 0.9412, 0.2082], ["O", 0.4736, 0.2067, 0.9668], ["O", 0.3809, 0.6809, 0.7534], ["O", 0.2337, 0.2729, 0.7688], ["O", 0.8348, 0.8358, 0.845], ["O", 0.7377, 0.1383, 0.3516], ["O", 0.8756, 0.2897, 0.8387], ["Ta", 0.6836, 0.7715, 0.4991], ["O", 0.4663, 0.0287, 0.5303], ["O", 0.3487, 0.506, 0.1682], ["O", 0.8356, 0.1792, 0.5439], ["Ta", 0.403, 0.5449, 0.6737], ["O", 0.0336, 0.0013, 0.8646], ["Ta", 0.079, 0.2121, 0.1572], ["O", 0.3012, 0.1788, 0.5255], ["O", 0.5096, 0.0044, 0.0593], ["O", 0.3097, 0.3828, 0.9921], ["O", 0.4686, 0.1525, 0.7349], ["O", 0.5112, 0.0582, 0.277], ["Sn", 0.264, 0.7425, 0.164], ["Ta", 0.4451, 0.2204, 0.5965], ["Sn", 0.8218, 0.508, 0.5557], ["O", 0.582, 0.8624, 0.3712], ["O", 0.5657, 0.541, 0.6628], ["Sn", 0.044, 0.5443, 0.1619], ["Ta", 0.0931, 0.9681, 0.3155], ["O", 0.9662, 0.6518, 0.2764], ["Sn", 0.8856, 0.2795, 0.6735], ["Sn", 0.4226, 0.7248, 0.4036], ["O", 0.7371, 0.3627, 0.61], ["O", 0.1625, 0.1599, 0.0118], ["O", 0.242, 0.0147, 0.3687], ["O", 0.7301, 0.794, 0.6614], ["O", 0.8996, 0.6724, 0.5577], ["Sn", 0.2266, 0.5272, 0.4266], ["O", 0.0175, 0.873, 0.4455], ["O", 0.533, 0.7495, 0.5382], ["Ta", 0.6168, 0.5123, 0.2466], ["Sn", 0.1821, 0.9801, 0.9689], ["O", 0.053, 0.0952, 0.4437], ["O", 0.7509, 0.5959, 0.2212], ["O", 0.6211, 0.7605, 0.1426], ["Sn", 0.2963, 0.2351, 0.9205], ["Sn", 0.495, 0.0538, 0.8817], ["O", 0.3223, 0.8312, 0.4933], ["Sn", 0.3483, 0.7831, 0.8844], ["Ta", 0.8026, 0.0859, 0.189], ["O", 0.1551, 0.6409, 0.086], ["Sn", 0.5121, 0.1638, 0.1335], ["O", 0.8079, 0.7802, 0.3681], ["O", 0.9235, 0.2115, 0.1817], ["O", 0.3992, 0.8186, 0.2466], ["O", 0.3606, 0.5896, 0.5236], ["O", 0.8609, 0.0331, 0.0504], ["O", 0.3769, 0.25, 0.1839], ["O", 0.1619, 0.3993, 0.5307], ["O", 0.1423, 0.8298, 0.2611], ["O", 0.6334, 0.3761, 0.3261], ["Ta", 0.3107, 0.9845, 0.5094], ["Sn", 0.5403, 0.9007, 0.1963], ["O", 0.6362, 0.6997, 0.8674], ["O", 0.1327, 0.3577, 0.116], ["O", 0.4869, 0.497, 0.8535], ["O", 0.7348, 0.4674, 0.9027], ["O", 0.1551, 0.2444, 0.3002], ["Sn", 0.9287, 0.9007, 0.975], ["O", 0.3248, 0.3949, 0.3688], ["Sn", 0.1418, 0.2361, 0.4787], ["Sn", 0.4206, 0.507, 0.0112], ["O", 0.2079, 0.9953, 0.6282], ["Sn", 0.6055, 0.0391, 0.4224], ["O", 0.3181, 0.0653, 0.8927], ["Sn", 0.7307, 0.2901, 0.4434], ["O", 0.0307, 0.7677, 0.7099], ["O", 0.2115, 0.8684, 0.8287], ["O", 0.5637, 0.4763, 0.1012], ["O", 0.93, 0.6176, 0.8558], ["Ta", 0.7687, 0.7589, 0.2061], ["O", 0.733, 0.9542, 0.5038], ["O", 0.0704, 0.4212, 0.8545], ["Ta", 0.1324, 0.387, 0.7138], ["O", 0.3012, 0.8686, 0.0378], ["O", 0.4811, 0.8838, 0.8347], ["O", 0.9571, 0.4413, 0.6572], ["O", 0.925, 0.4767, 0.0695], ["O", 0.4263, 0.3703, 0.629], ["O", 0.68, 0.1748, 0.1332], ["O", 0.1064, 0.6393, 0.4749], ["Sn", 0.8941, 0.0256, 0.4865], ["O", 0.0565, 0.243, 0.6363], ["O", 0.2493, 0.4972, 0.7145], ["Sn", 0.0813, 0.9296, 0.7163], ["O", 0.1071, 0.0504, 0.18], ["O", 0.776, 0.5809, 0.7086], ["O", 0.5233, 0.6093, 0.324], ["Ta", 0.9829, 0.7172, 0.4221], ["O", 0.6586, 0.0183, 0.8424], ["O", 0.8638, 0.7831, 0.086], ["Ta", 0.2774, 0.3754, 0.218], ["O", 0.9176, 0.0056, 0.3055]]}, "structure_after_r2scan": {"lattice_angstrom": [[11.728, 0.219, -0.101], [0.219, 11.838, 0.029], [-0.101, 0.029, 11.525]], "sites_fractional": [["O", 0.2833, 0.6515, 0.3205], ["Sn", 0.6548, 0.8529, 0.8077], ["O", 0.94, 0.9818, 0.64], ["Ta", 0.8872, 0.711, 0.7395], ["O", 0.1366, 0.4749, 0.2844], ["O", 0.5789, 0.2081, 0.5001], ["O", 0.8561, 0.4014, 0.425], ["Ta", 0.6423, 0.5523, 0.8071], ["O", 0.3781, 0.6677, 0.0144], ["O", 0.0785, 0.8752, 0.0435], ["Sn", 0.9123, 0.448, 0.9033], ["O", 0.7093, 0.6172, 0.4675], ["O", 0.7212, 0.9451, 0.2037], ["O", 0.4699, 0.2035, 0.9645], ["O", 0.3768, 0.6784, 0.7536], ["O", 0.2383, 0.2713, 0.7653], ["O", 0.8337, 0.834, 0.8451], ["O", 0.7409, 0.1385, 0.3559], ["O", 0.8848, 0.2888, 0.8455], ["Ta", 0.6844, 0.7735, 0.4948], ["O", 0.4683, 0.0287, 0.5292], ["O", 0.3516, 0.4949, 0.1693], ["O", 0.8323, 0.1806, 0.5528], ["Ta", 0.4028, 0.5398, 0.6795], ["O", 0.0316, 0.0016, 0.8608], ["Ta", 0.0751, 0.2132, 0.1579], ["O", 0.2986, 0.178, 0.5256], ["O", 0.5044, 0.0034, 0.0609], ["O", 0.3109, 0.3853, 0.9821], ["O", 0.468, 0.1462, 0.733], ["O", 0.51, 0.0599, 0.2791], ["Sn", 0.2648, 0.7432, 0.1627], ["Ta", 0.4423, 0.2199, 0.5959], ["Sn", 0.8207, 0.5093, 0.5542], ["O", 0.5934, 0.8699, 0.3711], ["O", 0.5646, 0.5403, 0.659], ["Sn", 0.0451, 0.5526, 0.1592], ["Ta", 0.0928, 0.9681, 0.3168], ["O", 0.968, 0.6596, 0.274], ["Sn", 0.8876, 0.282, 0.6778], ["Sn", 0.4156, 0.716, 0.4073], ["O", 0.7369, 0.3687, 0.614], ["O", 0.1588, 0.1599, 0.0102], ["O", 0.2405, 0.0146, 0.371], ["O", 0.7266, 0.7951, 0.66], ["O", 0.8996, 0.6716, 0.5587], ["Sn", 0.2258, 0.5228, 0.4278], ["O", 0.023, 0.8713, 0.4472], ["O", 0.5348, 0.7468, 0.5307], ["Ta", 0.6239, 0.5181, 0.2469], ["Sn", 0.1812, 0.982, 0.9681], ["O", 0.0469, 0.0979, 0.4421], ["O", 0.7537, 0.6028, 0.2177], ["O", 0.6228, 0.7685, 0.1369], ["Sn", 0.2916, 0.234, 0.9247], ["Sn", 0.4897, 0.0494, 0.8819], ["O", 0.3238, 0.8317, 0.4977], ["Sn", 0.3503, 0.7814, 0.8856], ["Ta", 0.8018, 0.0852, 0.1864], ["O", 0.1563, 0.6435, 0.0835], ["Sn", 0.5099, 0.1611, 0.133], ["O", 0.8114, 0.7843, 0.3675], ["O", 0.9201, 0.2113, 0.1806], ["O", 0.4003, 0.8163, 0.2523], ["O", 0.3608, 0.5843, 0.5236], ["O", 0.8602, 0.036, 0.0455], ["O", 0.3687, 0.2416, 0.1795], ["O", 0.1558, 0.3975, 0.5289], ["O", 0.1463, 0.8327, 0.2598], ["O", 0.6361, 0.382, 0.329], ["Ta", 0.3133, 0.9842, 0.5128], ["Sn", 0.5365, 0.9008, 0.2005], ["O", 0.6367, 0.6977, 0.8681], ["O", 0.1352, 0.3533, 0.1128], ["O", 0.4894, 0.4982, 0.853], ["O", 0.7398, 0.4658, 0.9007], ["O", 0.1503, 0.2458, 0.3032], ["Sn", 0.9306, 0.9037, 0.9718], ["O", 0.3231, 0.3885, 0.372], ["Sn", 0.1362, 0.2341, 0.4805], ["Sn", 0.421, 0.5028, 0.0117], ["O", 0.2071, 0.9975, 0.6291], ["Sn", 0.6078, 0.0432, 0.425], ["O", 0.3147, 0.0645, 0.8921], ["Sn", 0.7289, 0.2912, 0.4481], ["O", 0.0292, 0.7683, 0.7129], ["O", 0.2122, 0.868, 0.828], ["O", 0.5691, 0.4809, 0.1002], ["O", 0.9332, 0.6146, 0.8561], ["Ta", 0.7718, 0.7639, 0.2022], ["O", 0.736, 0.9575, 0.5078], ["O", 0.0761, 0.4195, 0.8582], ["Ta", 0.1345, 0.3878, 0.7138], ["O", 0.3038, 0.8687, 0.0393], ["O", 0.4786, 0.8803, 0.8342], ["O", 0.955, 0.4418, 0.6626], ["O", 0.9288, 0.4778, 0.0715], ["O", 0.4264, 0.368, 0.6342], ["O", 0.6753, 0.1773, 0.1344], ["O", 0.1079, 0.638, 0.4772], ["Sn", 0.8901, 0.0312, 0.4846], ["O", 0.0565, 0.2442, 0.6382], ["O", 0.2477, 0.4961, 0.7124], ["Sn", 0.0827, 0.9261, 0.713], ["O", 0.1048, 0.053, 0.1805], ["O", 0.7739, 0.5859, 0.707], ["O", 0.5221, 0.6122, 0.3174], ["Ta", 0.9834, 0.7207, 0.4243], ["O", 0.6538, 0.0114, 0.8478], ["O", 0.867, 0.787, 0.0823], ["Ta", 0.2754, 0.3712, 0.2175], ["O", 0.9167, 0.0035, 0.3034]]}, "run_times": ["r²SCAN and HSE06 on the channel's crystal in our DFT code (4 atoms): 11 s on 16 vCPUs (Intel Xeon).", "melt, quench and vibrations of the glass with PET-MAD, 6 runs (112 atoms): 1,865 to 2,452 s each on 4 vCPUs (AMD EPYC).", "r²SCAN relaxation of the glass in our DFT code, 6 runs (112 atoms): 153 to 952 s each on 16 vCPUs (AMD EPYC, Intel Xeon).", "levels of the glass in our DFT code, once with HSE06 and twice with dielectric-dependent PBE0, 6 runs (112 atoms): 381 to 1,181 s each on 16 vCPUs (AMD EPYC, Intel Xeon).", "melt and quench of the insulator on the channel with PET-MAD, 10 runs (289 atoms): 786 to 1,802 s each on 16 vCPUs (AMD EPYC, Intel Xeon).", "r²SCAN relaxation of the stack in our DFT code, 10 runs (379 atoms): 416 to 886 s each on 16 vCPUs (AMD EPYC, Intel Xeon)."]}